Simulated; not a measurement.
{"fragment": "Ni(CH2CHCH2)2", "formula": "NiC6H10", "face": "Ni₂Al₃(10-11)", "about": "Part of a network of reactions for the thermal atomic layer deposition of Ni2Al3 on itself. The slab was cut from the crystal at rev-vdW-DF2's lattice (a = 4.023, c = 4.895 Å), and is 8.5 Å thick, with its lowest 56% of atoms held and Al outermost. In rev-vdW-DF2 it had the lowest surface energy of 27 endings of 9 low-index faces that aren't polar, each in its smallest cell, at chemical potentials midway between those of the film's equilibria with its two neighbouring solids. In rev-vdW-DF2's tests of this slab with Cl, CO and an adatom, a finer k-mesh than the energies' moved an energy of adsorption by up to 0.01 eV (0.9%), a wider cell (where the site was the same) by 0.01 eV (0.9%), and more held layers by 0.04 eV (2.9%), where the percentages are of those energies' mean size.", "method": "Plane-wave PAW DFT. rev-vdW-DF2 made the structures and vibrations, from starts that learned potentials proposed, and r²SCAN+rVV10, optB88-vdW and RPBE are single points on those structures. optB88-vdW is close kin to rev-vdW-DF2, so their agreement shows little, and RPBE has no dispersion, so it binds large fragments too weakly. A star marks what is adsorbed. Each fragment is alone in its cell on a clean face, where a film that grows is crowded and rough. Energies are electronic, with no zero-point energy unless they say so. The slab is Al60Ni30, with its lowest 50 atoms held, in a cell of 1.21 nm² by 25 Å, with a dipole correction. Its k-mesh is 2×2 shifted for structures and 3×3 for energies, which are extrapolated from a Gaussian smearing of 0.2 eV. Each energy had a search for lower electronic states. rev-vdW-DF2's also tested for a magnet, and the other methods have spin only where it found one. Free molecules and solids were relaxed in rev-vdW-DF2 too, in cells and meshes of their own, and each method has one cutoff for them and the slab. Atoms count as bonded within 1.22 times the sum of their covalent radii plus 0.1 Å, and hollows of different stacking aren't told apart. Wavenumbers are with the slab held still, so by the reduced mass the stretch of a bond to one of its atoms is too low, by up to about half where that atom is much the lighter.", "search": "The learned potential PET-MAD relaxed 112 starts, which were made by bringing the free molecule down onto the face, and as that could put its centre on the slab, 72 more that were docked. It then tried 96 changes to the lowest. Another learned potential relaxed 144 more starts. DFT relaxed 4 of the proposed structures.", "known_errors": ["Against 9 binding energies of H, O and small molecules on Ru, Rh and Ir, derived from measurements, the mean absolute error was 0.33 eV (29% of the mean size) in rev-vdW-DF2, 0.49 (43%) in r²SCAN+rVV10, 0.33 (29%) in optB88-vdW and 0.29 (25%) in RPBE. In rev-vdW-DF2, all of them were too strong. RPBE's error is mostly that of NH₃ and two alkanes, which it binds too weakly or not at all. In rev-vdW-DF2, 7 differences between them of over 0.2 eV (0.61 on average) were 25% off, and 100% had the right sign. So rev-vdW-DF2 missed our pass mark (0.2 eV and 25%, with differences under 50% off and 85% right in sign). Trends between faces are barely tested. No measured case had a halogen, a precursor or a large ligand, or was on Mo or a compound.", "In all 26 whole reactions that were checked against tabulated enthalpies (of metal halides, carbonyls and RuO₄), all four methods put the way from the gaseous precursor to the film too far uphill, by a mean 1.6 to 1.9 eV a molecule (47% to 57% of the mean size). Their spread doesn't show this error, and how it's shared among the steps is unknown.", "A random 75 early fragments were searched again, about three times as hard and from another seed. In rev-vdW-DF2 that found a state over 0.1 eV lower (3% of a mean formation energy) in 6 of them, by at most 0.8 eV. The larger ones among them had had about 50 to 65 starts on PET-MAD, where later ones have 112."], "first_starts_that_became_something_else_on_PET-MAD": {"Ni(CH2CHCH2)* + CH2CHCH2*": 3}, "adsorption_energy_eV": {"reaction": "Ni(CH2CHCH2)2(g) → Ni(CH2CHCH2)2*", "rev-vdW-DF2": -3.34, "r²SCAN+rVV10": -3.45, "optB88-vdW": -3.48, "RPBE": -2.15, "range": "1.33 eV, 43% of their mean size (0.14 eV without RPBE)", "signs": "agree"}, "formation_energy_eV": {"reaction": "Ni(solid) + 6 CH4(g) → Ni(CH2CHCH2)2* + 7 H2(g)", "rev-vdW-DF2": 3.98, "r²SCAN+rVV10": 4.62, "optB88-vdW": 3.78, "RPBE": 5.61, "range": "1.83 eV, 41% of their mean size (0.84 eV without RPBE)", "signs": "agree"}, "desorption": {"about": "Whole, by detailed balance with an ideal gas, assuming that every collision sticks with no barrier, on 15 sites a nm². It may react sooner. The adsorbate's atoms vibrate harmonically on a rigid slab, with imaginary modes and those under 50 cm⁻¹ raised to that, which understates the entropy of what is loosely bound.", "°C": [200, 300, 400], "rev-vdW-DF2_zero_point_change_on_adsorbing_eV": -0.04, "free_energy_of_adsorption_at_10_Pa_eV": {"rev-vdW-DF2": [-2.06, -1.8, -1.54], "r²SCAN+rVV10": [-2.18, -1.91, -1.66], "optB88-vdW": [-2.21, -1.95, -1.69], "RPBE": [-0.87, -0.61, -0.35]}, "log10_rate_constant_per_s": {"rev-vdW-DF2": [-18.1, -12.0, -7.8], "r²SCAN+rVV10": [-19.3, -13.0, -8.6], "optB88-vdW": [-19.7, -13.3, -8.9], "RPBE": [-5.4, -1.6, 1.1], "range": [14.3, 11.7, 10.0], "range_without_RPBE": [1.6, 1.3, 1.1]}}, "in_rev-vdW-DF2": {"bonded": "Ni to 4 Al; C to 1 Al (×2)", "bonds_to_the_slab_Å": {"Ni1–Al(s)": [2.33, 2.4, 2.45, 2.58], "C7–Al(s)": [2.09], "C15–Al(s)": [2.08]}, "own_bonds_Å": {"Ni1–C2": 2.25, "C2–C5": 1.39, "C5–C7": 1.45, "Ni1–C10": 2.15, "Ni1–C13": 2.18, "C10–C13": 1.39, "C13–C15": 1.47}, "bader_charge_e": -2.8, "bader_charges_e": {"Ni1": -1.34, "C2": -0.14, "C5": -0.05, "C7": -0.54, "C10": -0.16, "C13": -0.09, "C15": -0.55}, "work_function_eV": {"clean": 3.87, "with_it": 3.73}, "largest_move_of_a_slab_atom_Å": 0.5, "wavenumbers_cm-1": "60 75 90 107 113 135 160 182 186 203 264 289 354 356 411 433 460 581 630 675 692 792 815 865 915 918 938 960 980 989 995 1155 1194 1226 1250 1358 1365 1391 1416 1490 1506 2892 2942 2982 2996 3010 3013 3019 3037 3095 3125", "poses_and_their_eV_above_it_on_the_structures_mesh": [["Ni to 4 Al; C to 1 Al (×2)", 0.0], ["Ni to 4 Al; C to 1 Al (×2)", 0.12], ["Ni to 4 Al; C to 1 Al (×2)", 0.17]], "structure_Å": "Ni1 0.00 0.00 1.60; C2 0.26 -1.62 3.14; H3 1.35 -1.72 3.24; H4 -0.22 -0.92 3.82; C5 -0.47 -2.73 2.77; H6 -1.56 -2.66 2.88; C7 0.04 -3.99 2.29; H8 -0.55 -4.84 2.66; H9 1.11 -4.15 2.52; C10 -0.75 1.43 3.02; H11 -1.31 2.28 2.60; H12 -1.32 0.82 3.73; C13 0.64 1.49 3.06; H14 1.18 0.81 3.73; C15 1.43 2.48 2.32; H16 1.04 3.51 2.42; H17 2.49 2.48 2.60; Al(s) -1.45 1.11 0.04; Al(s) 1.70 -0.79 0.03; Al(s) 1.20 1.90 0.34; Al(s) -0.87 -1.48 0.03; Al(s) -0.14 -4.32 0.23"}, "doubts": ["Some of these results are doubtful; see the notes after them."], "notes_on_the_results": {"doubts": ["In DFT 1 of its 4 starts didn't stay whole, and the lowest of those became Ni(CH2CHCH2)* + CH2CHCH2*, so this minimum may be a high and short-lived one, whose energy is no guide to how strongly the face binds it."]}, "run_times": ["a search for a fragment's poses with the learned potential PET-MAD (107 atoms): 2,453 s on 16 vCPUs (Intel Xeon).", "relaxations with a learned potential, and not DFT (107 atoms): 27 s on one shared H100.", "rev-vdW-DF2 relaxation of a slab, 5 runs (90 to 107 atoms): 31 to 1,357 s each on 16 vCPUs (AMD EPYC, Intel Xeon).", "rev-vdW-DF2 single point on a slab, with a search for lower electronic states, 3 runs (90 to 107 atoms): 43 to 650 s each on 16 vCPUs (AMD EPYC, Intel Xeon).", "r²SCAN+rVV10 single point on a slab, with a search for lower electronic states, 2 runs (90 to 107 atoms): 135 to 395 s each on 16 vCPUs (AMD EPYC, Intel Xeon).", "optB88-vdW single point on a slab, with a search for lower electronic states, 2 runs (90 to 107 atoms): 32 to 48 s each on 16 vCPUs (AMD EPYC).", "RPBE single point on a slab, with a search for lower electronic states, 2 runs (90 to 107 atoms): 39 to 42 s each on 16 vCPUs (AMD EPYC).", "rev-vdW-DF2 force constants of an adsorbate by finite differences in the DFT code, 3 runs (107 atoms): 466 to 1,545 s each on 16 vCPUs (AMD EPYC, Intel Xeon)."]}